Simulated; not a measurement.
{"formula": "CaMn2Sb2", "space_group": "P-3m1", "property": "relaxed structure and formation energy", "method": {"name": "r²SCAN+rVV10", "program": "dft", "known_error": "On compounds with a large volume per atom in our tests, it missed measured formation enthalpies by 0.06 eV per atom and volumes by 1.7% on average. Its competing phases and elements may have used one too. Put on one zero, their energies agreed within 0.13 meV per atom in nine of ten, but about one magnetic run in fifty ended in another state."}, "notes": ["A learned potential took the relaxation's first steps, and DFT finished it. No distortion of lower symmetry was looked for, except any that an order of spins or orbitals brings, so the crystal may be unstable against one.", "The values with spin–orbit coupling rest on a further run, with no atom moved and the spins started along c. All the others leave it out.", "The hull is built from a list of measured and predicted phases of these elements, in the same method. Most of those were relaxed by a learned potential and then loosely by DFT, which in a few left the potential's cell as it was.", "In our tests the cohesive energies of 22 transition metals missed by 0.4 eV per atom on average, and a compound carries its elements' errors in proportion.", "Our list of phases has no other structure of this formula, so none was compared.", "A non-collinear magnetic order, of which none was calculated, may be lower.", "Without a U, the gap in r²SCAN+rVV10 of a compound with moments on an open d shell can be several times too narrow.", "With spin–orbit coupling a gap in r²SCAN+rVV10 is usually too narrow, so it needn't be nearer the real one than the gap without.", "r²SCAN+rVV10 can choose the wrong magnetic order, or give one to a crystal that really has none."], "values": {"formation_energy_eV_per_atom": -0.624, "energy_above_hull_meV_per_atom": 0, "cohesive_energy_eV_per_atom": 3.57, "band_gap_eV": 0.37, "gap_is_direct": false, "least_direct_gap_eV": 1.13, "density_g_per_cm3": 5.03, "volume_Å3_per_atom": 25.97, "magnetic_order": "antiferromagnetic", "kind_of_order_is_decided_in_this_method": true, "net_moment_μB_per_formula_unit": 0.0, "formation_energy_with_spin_orbit_eV_per_atom": -0.623, "band_gap_with_spin_orbit_eV": 0.24, "dimensions_of_bonding": 3, "is_polar": false, "nearest_neighbours_Å": {"Mn–Sb": 2.71, "Ca–Sb": 3.2}, "neighbours": {"Ca": "6 Sb at 3.20 Å [octahedron]", "Mn": "4 Sb (1 at 2.71 and 3 at 2.76 Å) and 3 Mn at 3.14 Å", "Sb": "4 Mn (1 at 2.71 and 3 at 2.76 Å) and 3 Ca at 3.20 Å"}, "shortest_distances_of_other_pairs_Å": {"Ca–Mn": 3.83}, "lowest_mixture_of_other_formulas": [{"formula": "Ca2MnSb2", "space_group": "Ibam", "share_of_atoms": 0.5, "formation_energy_eV_per_atom": -0.963, "structure_is_from": "our own calculations"}, {"formula": "Mn2Sb", "space_group": "P4/nmm", "share_of_atoms": 0.3, "formation_energy_eV_per_atom": -0.176, "structure_is_from": "the Materials Project"}, {"formula": "MnSb", "space_group": "P6_3/mmc", "share_of_atoms": 0.2, "formation_energy_eV_per_atom": -0.24, "structure_is_from": "the Materials Project"}], "energy_above_that_mixture_meV_per_atom": -42}, "structure": {"cell": {"a": 4.499, "c": 7.406}, "sites": [["Ca", "1a", 0, 0, 0], ["Mn", "2d", "1/3", "2/3", 0.3807], ["Sb", "2d", "1/3", "2/3", 0.7467]], "relaxed_in": "r²SCAN+rVV10", "before_relaxation": {"source": "a calculated one from the Materials Project", "space_group": "P-3m1", "cell": {"a": 4.475, "c": 7.44}, "sites": [["Ca", "1a", 0, 0, 0], ["Mn", "2d", "1/3", "2/3", 0.3862], ["Sb", "2d", "1/3", "2/3", 0.7426]]}}, "measured": ["The measured magnetic order is antiferromagnetic, with a magnetic cell the same as the crystal's, by neutron diffraction, on a powder, at low temperature (quoted by Sangeetha et al., arXiv:1605.02052, 2016).", "The measured ordered moment of its Mn atoms is 3.38 μB, by neutron diffraction, on a powder, where another study found 2.8 μB (quoted by Sangeetha et al., arXiv:1605.02052, 2016).", "The measured Néel temperature is 85 K, by neutron diffraction, on a powder (quoted by Sangeetha et al., arXiv:1605.02052, 2016).", "The measured bulk modulus is 42 ± 2 GPa, by x-ray diffraction under pressure, on a single crystal (Boswell et al., ACS Materials Au, 2026).", "A real order can be non-collinear, or repeat over a longer distance than any of the few arrangements that are calculated.", "An ordered moment that is measured by neutrons includes the orbital part, and in an antiferromagnet is lowered by zero-point fluctuations of the spins, while a calculated one is the spin within a sphere."], "notes_on_the_results": {"notes": ["The formation energy is relative to fcc Ca, antiferromagnetic δ-Mn (lower in r²SCAN+rVV10 than its usual form) and rhombohedral Sb.", "The relaxed crystal is itself among the listed phases, one from the Materials Project, and the Materials Project or the COD lists a sample in its space group.", "The band gap is indirect, from Γ to M. The least direct gap lies at a point near k = (0.07, 0, 0). Here k is in the reciprocal axes of the conventional cell."]}, "run_times": {"relaxation_and_ground_state": ["r²SCAN+rVV10 single point, 6 runs (5 atoms, spin-polarised): from 7 s (75 k-points) to 15 s (384 k-points) on 4 vCPUs (AMD EPYC), summing to 69 s.", "r²SCAN+rVV10 single point, 10 runs (spin-polarised): from 5 s (10 atoms, 225 k-points, light settings) to 21 s (20 atoms, 144 k-points, light settings) on 16 vCPUs (AMD EPYC), summing to 1.7 min.", "r²SCAN+rVV10 relaxation, 3 runs (spin-polarised): from 9 s (5 atoms, 320 k-points, 5 steps) to 15 s (5 atoms, 196 k-points, 6 steps) on 16 vCPUs (AMD EPYC), summing to 34 s.", "r²SCAN+rVV10 single point with band energies (5 atoms, 384 k-points, bands at 139 k-points, spin-polarised): 15 s on 16 vCPUs (AMD EPYC).", "r²SCAN+rVV10 single point with band energies, 2 runs (5 atoms, 384 k-points, spin-polarised): 17 s (bands at 11 k-points) and 20 s (bands at 30 k-points) on 4 vCPUs (AMD EPYC).", "r²SCAN+rVV10+SOC single point with band energies (5 atoms, 144 k-points, bands at 11 k-points): 74 s on 4 vCPUs (AMD EPYC).", "r²SCAN+rVV10+SOC single point with band energies (5 atoms, 144 k-points, with a search for the band edges over many further k-points): 58 s on 16 vCPUs (AMD EPYC).", "Together these used 68 vCPU-minutes."]}}